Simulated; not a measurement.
{"material": "MgNi6Ge6", "space_group": "P6/mmm (191)", "method": "Plane-wave PAW DFT in our DFT code, on a perfect, fully ordered crystal, which may really be disordered, or stable only at another pressure or temperature. The main method, r²SCAN, relaxed it at 0 K within its space group, and searched its primitive cell for a lower electronic or magnetic state. Its Fermi surface is in r²SCAN, PBEsol, LAK (the meta-GGA of Lebeda, Aschebrock and Kümmel), HSE06 and r²SCAN with spin–orbit coupling, all from that structure and any moments, with no further search. Spin–orbit coupling is left out unless it's named. The interpolated bands were cut into sheets at a row of energies, for a thermal mean at 295 K, and Chambers's formula was summed over the electrons' semiclassical orbits on them, without magnetic breakdown. Except in any section on phonons, the scattering isn't calculated. Every state is assumed to have either the same mean free path λ or the same relaxation time, whose size then cancels from the weak-field Hall coefficient. In r²SCAN, PBEsol, LAK, HSE06 and r²SCAN with spin–orbit coupling the sheets are the program's coarser ones, since the run with the usual ones failed. The Hall tensors for assumed scattering in r²SCAN, PBEsol, LAK, HSE06 and r²SCAN with spin–orbit coupling, at 295 K, and any bands' parts of them, come instead from further runs, in which our own code summed the weak-field limit of Chambers's formula over the sheets' triangles, with no orbits. Those sheets were cut at the usual accuracy, though in PBEsol, LAK, HSE06 and r²SCAN with spin–orbit coupling without the program's optional refinement.", "definitions": "The Hall tensor R is that of E = (R B) × J, and is negative for electrons. Its mean is a third of its trace. The Hall density is 1/|eR|, from that mean, and counts the carriers only for a single round pocket. ρλ is the resistivity times an equal path, and its mean is that of the mean conductivity. The Hall mobility is the size of the mean R over the mean resistivity, so in an anisotropic metal it mixes directions. It's left out where the anisotropy is extreme, or puts it above the mobility for every choice of axes. The ballistic conductance is per area of the named plane. x lies along a, y in the plane of a and b, and z at right angles to both.", "tests": "Our tests, as shares of a Hall tensor's largest component (or of 0.5e-10 m³/C, if that is more), for assumed scattering: in the main method, finer meshes and sheets moved about 4,000 metals' tensors at 0 K by a median 0.3%, about one in 100 by over 10%, and the worst by 56%. Our own sum over the triangles stands in for the orbits where the usual sheets failed, where ρλ differs over tenfold between directions, or where the tensors at 0 and 295 K lie very far apart. In PBEsol, VASP with BoltzTraP2 repeated 131 cells of up to 8 atoms within a median 2.5% for equal paths and 5% for equal times, though a tenth were over about 20% off, and the worst 73%. The finer settings moved the mean transverse magnetoresistance at 100 T nm by a median 0.3% of itself and up to 20%, where it's over 0.001%. HSE06's k-mesh is twice as coarse as the others', and neither it nor the phonons' meshes were tested.", "lab_check": "Our Hall coefficients missed their lab check, which was fixed beforehand for equal paths. In 15 nonmagnetic compounds at room temperature, two of them silicides and none an aluminide, the main method's differed from the measured ones by a median 59%, with one sign wrong, and 5 of 14 elements' signs were wrong too. For equal times the compounds' differed by 57%, with no sign wrong. With the phonons' own scattering they differed by 39%, with no sign wrong, in the 14 that gave a value. Most of the measurements are of films or were read off figures, and three doubtful ones were left out. Other studies of three of our worst misses, which we looked for only afterwards, differ from those used by up to tenfold and lie nearer to ours, so these figures may overstate our errors up to twofold.", "doubts": ["Some of these results are doubtful; see the notes after them."], "with_the_phonons'_scattering": "Its phonons weren't calculated, so its stability is unchecked too.", "Hall_coefficient_at_295_K_for_assumed_scattering_1e-10_m3_C": {"r²SCAN": {"equal_mean_free_paths": {"field along a": -1.52, "field along c": -4.9, "mean": -2.64}, "equal_relaxation_times": {"field along a": -2.42, "field along c": -4.37, "mean": -3.07}}, "PBEsol": {"equal_mean_free_paths": {"field along a": -1.81, "field along c": -4.9, "mean": -2.85}, "equal_relaxation_times": {"field along a": -3.16, "field along c": -5.23, "mean": -3.85}}, "LAK": {"equal_mean_free_paths": {"field along a": -1.39, "field along c": -4.93, "mean": -2.57}, "equal_relaxation_times": {"field along a": -1.74, "field along c": -2.73, "mean": -2.07}}, "HSE06": {"equal_mean_free_paths": {"field along a": -1.21, "field along c": -5.52, "mean": -2.65}, "equal_relaxation_times": {"field along a": -0.945, "field along c": -4.84, "mean": -2.24}}, "r²SCAN with spin–orbit coupling": {"equal_mean_free_paths": {"field along a": -1.64, "field along c": -4.57, "mean": -2.62}, "equal_relaxation_times": {"field along a": -2.79, "field along c": -3.11, "mean": -2.9}}}, "its_mean_for_equal_paths": {"sign": "All 5 methods with a value have it negative, though they share that assumption.", "range_across_methods_1e-10_m3_C": 0.28, "as_percent_of_their_mean_size": 11.0}, "from_that_mean": {"r²SCAN": {"sign": "as of electrons", "Hall_density_1e22_per_cm3": 2.36, "Hall_density_per_atom": 0.312, "Hall_mobility_for_each_nm_of_path_cm2_V_s": 2.02}, "PBEsol": {"sign": "as of electrons", "Hall_density_1e22_per_cm3": 2.19, "Hall_density_per_atom": 0.289, "Hall_mobility_for_each_nm_of_path_cm2_V_s": 2.25}, "LAK": {"sign": "as of electrons", "Hall_density_1e22_per_cm3": 2.43, "Hall_density_per_atom": 0.321, "Hall_mobility_for_each_nm_of_path_cm2_V_s": 1.88}, "HSE06": {"sign": "as of electrons", "Hall_density_1e22_per_cm3": 2.36, "Hall_density_per_atom": 0.311, "Hall_mobility_for_each_nm_of_path_cm2_V_s": 2.0}, "r²SCAN with spin–orbit coupling": {"sign": "as of electrons", "Hall_density_1e22_per_cm3": 2.39, "Hall_density_per_atom": 0.315, "Hall_mobility_for_each_nm_of_path_cm2_V_s": 1.97}}, "by_band_in_r²SCAN_for_equal_paths": {"about": "The bands near the Fermi level, upwards in energy, but for those with next to no part. Two that a screw axis sticks together on a face of the zone count as one.", "bands": [{"percent_of_the_conductivity": 0.0, "part_of_the_mean_Hall_coefficient_1e-10_m3_C": 0.051}, {"percent_of_the_conductivity": 9.2, "part_of_the_mean_Hall_coefficient_1e-10_m3_C": 1.82}, {"percent_of_the_conductivity": 36.5, "part_of_the_mean_Hall_coefficient_1e-10_m3_C": 0.073}, {"percent_of_the_conductivity": 39.6, "part_of_the_mean_Hall_coefficient_1e-10_m3_C": -2.83}, {"percent_of_the_conductivity": 14.7, "part_of_the_mean_Hall_coefficient_1e-10_m3_C": -1.74}, {"percent_of_the_conductivity": 0.0, "part_of_the_mean_Hall_coefficient_1e-10_m3_C": -0.016}]}, "magnetoresistance": {"about": "The rise of the resistivity in a field, in % and to no finer than 0.001, for equal paths. It depends only on the field times the path. A mean is over fields and currents along x, y and z. These values have no lab check.", "transverse_mean": {"r²SCAN": {"100 T nm": 3.0, "1000 T nm": 72.0}, "PBEsol": {"100 T nm": 3.1, "1000 T nm": 73.0}, "LAK": {"100 T nm": 3.0, "1000 T nm": 69.0}, "HSE06": {"100 T nm": 3.1, "1000 T nm": 73.0}, "r²SCAN with spin–orbit coupling": {"100 T nm": 2.7, "1000 T nm": 71.0}}, "longitudinal_mean": {"r²SCAN": {"100 T nm": 1.6, "1000 T nm": 27.0}, "PBEsol": {"100 T nm": 1.6, "1000 T nm": 26.0}, "LAK": {"100 T nm": 1.6, "1000 T nm": 25.0}, "HSE06": {"100 T nm": 1.6, "1000 T nm": 26.0}, "r²SCAN with spin–orbit coupling": {"100 T nm": 1.5, "1000 T nm": 26.0}}, "in_r²SCAN_at_100_T_nm": {"field along x": {"current along x": 2.1, "current along y": 4.3, "current along z": 2.1}, "field along y": {"current along x": 4.3, "current along y": 2.1, "current along z": 2.1}, "field along z": {"current along x": 2.7, "current along y": 2.7, "current along z": 0.66}}}, "Fermi_surface": {"r²SCAN": {"rho_lambda_1e-16_ohm_m2": {"along a": 19.8, "along c": 7.81, "mean": 13.1}, "mean_speed_1e5_m_s": 4.18, "ballistic_conductance_1e15_S_m2": {"(0001)": 0.786, "(10-10)": 0.441, "(11-20)": 0.441, "(10-11)": 0.547}}, "PBEsol": {"rho_lambda_1e-16_ohm_m2": {"along a": 19.6, "along c": 7.4, "mean": 12.6}, "mean_speed_1e5_m_s": 4.11, "ballistic_conductance_1e15_S_m2": {"(0001)": 0.827, "(10-10)": 0.453, "(11-20)": 0.453, "(10-11)": 0.564}}, "LAK": {"rho_lambda_1e-16_ohm_m2": {"along a": 20.2, "along c": 8.28, "mean": 13.7}, "mean_speed_1e5_m_s": 4.19, "ballistic_conductance_1e15_S_m2": {"(0001)": 0.742, "(10-10)": 0.425, "(11-20)": 0.428, "(10-11)": 0.527}}, "HSE06": {"rho_lambda_1e-16_ohm_m2": {"along a": 18.8, "along c": 8.3, "mean": 13.2}, "mean_speed_1e5_m_s": 5.32, "ballistic_conductance_1e15_S_m2": {"(0001)": 0.751, "(10-10)": 0.454, "(11-20)": 0.455, "(10-11)": 0.543}}, "r²SCAN with spin–orbit coupling": {"rho_lambda_1e-16_ohm_m2": {"along a": 20.2, "along c": 7.85, "mean": 13.2}, "mean_speed_1e5_m_s": 4.13, "ballistic_conductance_1e15_S_m2": {"(0001)": 0.779, "(10-10)": 0.433, "(11-20)": 0.433, "(10-11)": 0.541}}}, "at_0_K": {"Hall_coefficient_1e-10_m3_C": {"r²SCAN": {"equal_mean_free_paths": {"field along a": -1.45, "field along c": -6.49, "mean": -3.13}, "equal_relaxation_times": {"field along a": -2.73, "field along c": -5.25, "mean": -3.57}}}, "largest_change_of_a_component_with_finer_meshes_and_sheets_in_r²SCAN": {"equal_mean_free_paths": {"1e-10_m3_C": 0.017, "percent_of_the_largest_component": 0.3}, "equal_relaxation_times": {"1e-10_m3_C": 0.012, "percent_of_the_largest_component": 0.2}}}, "copper_calculated_likewise": {"Hall_coefficient_at_295_K_1e-10_m3_C": {"with_the_phonons'_scattering": {"r²SCAN": -0.399, "PBEsol": -0.389, "RPBE": -0.477}, "equal_mean_free_paths": {"r²SCAN": -0.357, "PBEsol": -0.358, "LAK": -0.35, "HSE06": -0.375}, "equal_relaxation_times": {"r²SCAN": -0.452, "PBEsol": -0.453, "LAK": -0.444, "HSE06": -0.472}}, "transverse_magnetoresistance_at_100_T_nm_percent": {"r²SCAN": 0.027, "PBEsol": 0.027, "LAK": 0.027, "HSE06": 0.028}}, "structure_in_r²SCAN": {"conventional_cell": {"lengths_A": [5.041, 5.041, 7.7921], "angles_deg": [90.0, 90.0, 120.0]}, "primitive_vectors_A": [[5.041, 0.0, 0.0], [-2.5205, 4.3656, 0.0], [0.0, 0.0, 7.7921]], "fractional_sites": [["Mg", 0.0, 0.0, 0.0], ["Ni", 0.5, 0.0, 0.2505], ["Ni", 0.0, 0.5, 0.2505], ["Ni", 0.5, 0.5, 0.2505], ["Ni", 0.0, 0.5, 0.7495], ["Ni", 0.5, 0.0, 0.7495], ["Ni", 0.5, 0.5, 0.7495], ["Ge", 0.3333, 0.6667, 0.0], ["Ge", 0.6667, 0.3333, 0.0], ["Ge", 0.3333, 0.6667, 0.5], ["Ge", 0.6667, 0.3333, 0.5], ["Ge", 0.0, 0.0, 0.3398], ["Ge", 0.0, 0.0, 0.6602]]}, "notes_on_the_results": {"doubts": ["In HSE06 the program warned of a possible lower state, with a gap or unpaired spins, though true metals can get that warning too. None was searched for.", "In r²SCAN its ρλ differs 2.5-fold between directions, so a polycrystal's Hall coefficient can lie far from this mean."]}, "run_times": ["r²SCAN relaxation of the crystal, with a search for lower electronic states, in our DFT code (13 atoms): 180 s on 32 vCPUs (Intel Xeon).", "r²SCAN Fermi sheets at 295 K, with their orbits in a magnetic field, in our DFT code, in which at least one calculation stopped for want of memory: 172 s on 16 vCPUs (Intel Xeon).", "r²SCAN Fermi sheets at 295 K, with their orbits in a magnetic field, in our DFT code (13 atoms): 134 s on 16 vCPUs (Intel Xeon).", "r²SCAN Fermi sheets at 0 K, with their orbits in a magnetic field, in our DFT code, 2 runs (13 atoms): 72 to 117 s each on 16 vCPUs (AMD EPYC 9755, Intel Xeon).", "PBEsol Fermi sheets at 295 K, with their orbits in a magnetic field, in our DFT code, in which at least one calculation stopped for want of memory: 44 s on 16 vCPUs (AMD EPYC).", "PBEsol Fermi sheets at 295 K, with their orbits in a magnetic field, in our DFT code (13 atoms): 109 s on 16 vCPUs (AMD EPYC 9755).", "LAK Fermi sheets at 295 K, with their orbits in a magnetic field, in our DFT code, in which at least one calculation stopped for want of memory: 218 s on 16 vCPUs (Intel Xeon).", "LAK Fermi sheets at 295 K, with their orbits in a magnetic field, in our DFT code (13 atoms): 127 s on 16 vCPUs (Intel Xeon).", "HSE06 Fermi sheets at 295 K, with their orbits in a magnetic field, in our DFT code, in which at least one calculation stopped for want of memory: 387 s on 16 vCPUs (Intel Xeon).", "HSE06 Fermi sheets at 295 K, with their orbits in a magnetic field, in our DFT code (13 atoms): 49 s on 16 vCPUs (AMD EPYC 9R45).", "r²SCAN with spin–orbit coupling Fermi sheets at 295 K, with their orbits in a magnetic field, in our DFT code, in which at least one calculation stopped for want of memory: 200 s on 16 vCPUs (AMD EPYC).", "r²SCAN with spin–orbit coupling Fermi sheets at 295 K, with their orbits in a magnetic field, in our DFT code (13 atoms): 126 s on 16 vCPUs (AMD EPYC 9755).", "r²SCAN Fermi sheets at 295 K, for the sum over their triangles, in our DFT code (13 atoms): 597 s on 16 vCPUs (Intel Xeon).", "PBEsol Fermi sheets at 295 K, for the sum over their triangles, in our DFT code (13 atoms): 42 s on 16 vCPUs (AMD EPYC).", "LAK Fermi sheets at 295 K, for the sum over their triangles, in our DFT code (13 atoms): 45 s on 16 vCPUs (AMD EPYC).", "HSE06 Fermi sheets at 295 K, for the sum over their triangles, in our DFT code (13 atoms): 285 s on 16 vCPUs (AMD EPYC).", "r²SCAN with spin–orbit coupling Fermi sheets at 295 K, for the sum over their triangles, in our DFT code (13 atoms): 196 s on 16 vCPUs (Intel Xeon)."]}